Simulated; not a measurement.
{"property": "XPS core-level shifts at a defect", "host": "monoclinic HfO₂", "formula": "HfO2", "space_group": "P2_1/c", "defect": "Al on a site of Hf next to In on a site of Hf", "symbol": "Al_Hf–In_Hf(-2)", "charge": -2, "series": ["Core-level shifts of Al in monoclinic HfO₂", "Core-level shifts of In in monoclinic HfO₂", "Core-level shifts of the host's atoms around a guest on a site of Hf next to In on a site of Hf in monoclinic HfO₂"], "method": "Every value is calculated by DFT, and not measured, in the plane-wave PAW program VASP 6.6.1. The cell has 144 sites, on a lattice from r²SCAN in our DFT code, with one mean-value k-point, a cutoff of 410 eV and the PAW files Al_GW, Hf_sv_GW, In_d and O. The start is the lowest state of this charge in an earlier search of many sites, shapes and spins, in r²SCAN and HSE06. Its relaxation is in the meta-GGA r²SCAN, as a closed shell. That state's bonds, charges and core levels are used to choose at most three atoms, within 5.5 Å of the defect. On that structure, r²SCAN, the screened hybrid HSE06 and the GGA PBEsol give each one's binding energy as the difference of two total energies (ΔSCF), without and with a whole core hole. Its electron leaves the cell, the valence electrons relax, and the atoms and the other core electrons are held. The hole has no spin, and there is no spin–orbit coupling. Such an energy holds a constant of the PAW file, so only its shift is given, from a reference in the same supercell. Our own code aligns each cell with the perfect one by its far atoms' core levels, and takes out the potential of a charged defect's images, as Kumagai and Oba's point charges (Phys. Rev. B 89, 195205) in the crystal's calculated static permittivity. Bader charges are from critic2, with the smooth valence density summed in the whole density's basins, so they can differ from all-electron ones. The warm-ups start from neutral atoms' density, which in a charged cell draws a harmless warning from VASP's mixer (BRMIX).", "definitions": "A positive shift is to a higher binding energy. It's that between two peaks of one sample, with one Fermi level, in the limit of few defects. A defect that moves the Fermi level also moves all the peaks together, which isn't counted. A charged defect's own potential is counted, with no screening by free carriers or by a nearby defect of the other sign. The initial-state part is from the Kohn–Sham core level in the ground state, and the screening part is the rest, which is negative where the electrons screen the hole better than at the reference. The final state is the one that an SCF with a closed shell reached, and there are no satellites, widths or intensities. Few atoms lie beside a dilute defect, so a shift doesn't show that its peak could be seen. A small v is a vacancy.", "lab_check": "This method missed its lab check, whose mark was a mean miss of 25%. On 36 shifts of a host's atom with one or two known bonds changed, r²SCAN's mean miss was 0.63 eV, or 56% of the measured shifts' mean size (59% in HSE06 and 52% in PBEsol). Of the 34 that were measured at 0.3 eV or more, it gave 33 the right sign and 1 almost no shift, but it gave the smaller shift of Si–H in silicon the wrong sign. All are lines of O, C, Si, Ge or As, so no metal's line was checked, and none was measured at a lone defect in a bulk crystal. They are of the same bond at a surface, at an interface or in a film, where its strain, screening and charge differ. Our shift was too large in 13 of the 14 where our defect was charged (mostly O–H), and too small in 15 of the 22 where it was neutral. On 6 shifts between two forms of a guest, mostly in heavily doped or implanted samples, r²SCAN's mean miss was 2.55 eV (89%), with every sign right. Most of that miss is from two shifts in SiO₂ between forms of opposite charge, which it made about 2.5 times too large.", "known_error": "In our tests in r²SCAN, a cell about twice as large moved 35 shifts at 16 charged defects by a mean 0.02 eV (1.5% of their mean size) and at most 0.08, and 12 shifts at 6 neutral ones by a mean 0.04 eV (6%) and at most 0.15, at a deep defect in silicon. A cutoff of 600 eV with harder PAW files for the light elements moved 20 shifts by a mean 0.01 eV (0.7%). Like atoms' core levels in the perfect cells differ by up to 0.04 eV, and mostly by under 0.01, so a shift of under 0.1 eV means little. Searching 61 defects again, with three times the random moves, found a lower state at 7 of their 183 stable charges (4%).", "notes": ["In our tests on a few gas molecules, the frozen core of this PAW file for Al put two Al 2p shifts a mean 0.15 eV (12%) off all-electron ΔSCF's in PySCF."], "lines": [{"line": "Al 2p", "atom": "Al1", "which": "the defect's own Al", "neighbours_in_r²SCAN": "6 O at 1.85 to 2.12 Å", "Bader_charge_in_r²SCAN_e": 2.52, "against": "the line of Al_Hf(-1) in the same crystal", "shift_eV": {"r²SCAN": -0.4, "HSE06": -0.41, "PBEsol": -0.38}, "agreement_between_methods": "The three methods agree on the sign. They span 0.03 eV, or 8% of their mean size.", "parts_in_r²SCAN_eV": {"initial_state": -0.41, "screening": 0.01}, "alignment_and_images_included_in_r²SCAN_eV": -0.16, "reference_sites_in_r²SCAN": [{"neighbours": "6 O at 1.85 to 2.12 Å", "Bader_charge_e": 2.52}]}, {"line": "In 3d", "atom": "In2", "which": "the defect's own In", "neighbours_in_r²SCAN": "7 O at 2.11 to 2.54 Å", "Bader_charge_in_r²SCAN_e": 1.99, "against": "the line of In_Hf(-1) in the same crystal", "shift_eV": {"r²SCAN": -0.02, "HSE06": -0.01, "PBEsol": -0.04}, "agreement_between_methods": "The three methods agree that it's within 0.1 eV of zero. They span 0.03 eV.", "parts_in_r²SCAN_eV": {"initial_state": -0.01, "screening": -0.01}, "alignment_and_images_included_in_r²SCAN_eV": -0.25, "reference_sites_in_r²SCAN": [{"neighbours": "7 O at 2.10 to 2.39 Å", "Bader_charge_e": 2.01}]}, {"line": "O 1s", "atom": "O4", "which": "the O whose bonds the defect changes most, or one of several such, which is on or near a site of its own, 1.9 Å from the nearest part of the defect", "neighbours_in_r²SCAN": "1 Al at 1.86 Å, 1 Hf at 2.08 Å and 1 In at 2.16 Å", "Bader_charge_in_r²SCAN_e": -1.41, "against": "the line of O on the same kind of site in the perfect crystal", "shift_eV": {"r²SCAN": -0.89, "HSE06": -0.93, "PBEsol": -0.88}, "shift_from_the_mean_line_of_all_its_sites_eV": {"r²SCAN": -1.14, "HSE06": -1.19, "PBEsol": -1.11}, "agreement_between_methods": "The three methods agree on the sign. They span 0.05 eV, or 6% of their mean size.", "parts_in_r²SCAN_eV": {"initial_state": -0.94, "screening": 0.05}, "alignment_and_images_included_in_r²SCAN_eV": -0.43, "reference_sites_in_r²SCAN": [{"share": 0.5, "neighbours": "4 Hf at 2.14 to 2.25 Å", "Bader_charge_e": -1.35, "shift_from_the_mean_eV": 0.24}, {"is_this_atom's": true, "share": 0.5, "neighbours": "3 Hf at 2.04 to 2.14 Å", "Bader_charge_e": -1.29, "shift_from_the_mean_eV": -0.24}]}], "structure_in_r²SCAN": {"shape": "One Al lies on a 7-fold site of Hf, with 6 O at 1.85 to 2.12 Å. One In lies on a 7-fold site of Hf, with 7 O at 2.11 to 2.54 Å. Those two atoms are 3.69 Å apart.", "largest_force_eV_per_Å": 0.03, "triplet_above_the_closed_shell_at_this_structure_and_k_point_eV": 4.61, "nearest_and_most_shifted_atoms": {"columns": "atom, x, y and z (Å from the defect's middle), Bader charge (e), and initial-state shift (eV; Al 2p, Hf 4f, In 3d and O 1s) from its own site in the perfect crystal, or for one of the defect's own atoms from its reference", "rows": ["Al1 -1.297 -1.273 0.314 +2.52 -0.41", "In2 1.297 1.274 -0.314 +1.99 -0.01", "O3 0.262 -2.268 0.446 -1.40 -0.62", "O4 -0.520 0.143 -0.607 -1.41 -0.94", "O5 -0.678 -0.546 2.002 -1.38 -0.57", "O6 -2.063 -2.456 -1.207 -1.43 -0.63", "O7 -2.439 -2.690 1.327 -1.41 -0.46", "O8 0.284 2.955 0.454 -1.28 -0.54", "O9 -2.925 -0.123 1.024 -1.42 -0.68", "O10 2.148 -0.058 1.139 -1.33 -0.35", "O11 0.653 2.082 -2.224 -1.29 -0.58", "O12 2.581 -0.173 -1.523 -1.34 -0.40", "O13 3.063 2.548 -1.315 -1.35 -0.68", "O14 2.669 2.538 1.412 -1.34 -0.70", "O15 -2.797 0.068 -1.731 -1.30 -1.16", "Hf16 1.044 -1.590 2.306 +2.64 -0.43", "Hf17 -1.041 0.930 -2.462 +2.63 -0.67"]}, "references": {"Al_Hf(-1)": "One Al lies on a 7-fold site of Hf, with 6 O at 1.85 to 2.12 Å.", "In_Hf(-1)": "One In lies on a 7-fold site of Hf, with 7 O at 2.10 to 2.39 Å."}, "primitive_cell_Å": ["5.1136 0.0000 -0.0068", "0.0000 5.1816 0.0000", "-0.8647 0.0000 5.2237"], "supercell_matrix": [[-1, 2, -1], [1, 2, 1], [2, -1, -1]], "nearest_image_Å": 12.4}, "run_times": ["r²SCAN relaxation in VASP, with core levels and a triplet's single point, 3 runs (144 atoms): 535 to 991 s each on 16 vCPUs (AMD EPYC).", "r²SCAN relaxation of the perfect cell in VASP, with core levels and Bader charges (144 atoms): 341 s on 16 vCPUs (AMD EPYC).", "r²SCAN single point in VASP, and its Bader charges in critic2, 4 runs (144 atoms): 156 to 371 s each on 16 vCPUs (AMD EPYC, Intel Xeon).", "r²SCAN single points without a core hole and with each, in VASP, from a semilocal warm-up, 4 runs (144 atoms): 285 to 1,019 s each on 16 vCPUs (AMD EPYC, Intel Xeon).", "HSE06 single point without a core hole, in VASP, from a semilocal warm-up, 4 runs (144 atoms): 1,096 to 1,487 s each on 16 vCPUs (AMD EPYC, Intel Xeon).", "HSE06 single point with a core hole, in VASP, from a semilocal warm-up, 7 runs (144 atoms): 1,254 to 2,059 s each on 16 vCPUs (AMD EPYC, Intel Xeon).", "PBEsol single points without a core hole and with each, in VASP, from a semilocal warm-up, 4 runs (144 atoms): 286 to 586 s each on 16 vCPUs (AMD EPYC).", "PBEsol single point without a core hole, in VASP, from a semilocal warm-up (144 atoms): 222 s on 16 vCPUs (AMD EPYC)."]}